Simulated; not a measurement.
{"formula": "BiPt4Te8", "space_group": "R-3m", "property": "relaxed structure and formation energy", "method": {"name": "r²SCAN+rVV10", "program": "dft"}, "notes": ["A learned potential took the relaxation's first steps, and DFT finished it. No distortion of lower symmetry was looked for, except any that an order of spins or orbitals brings, so the crystal may be unstable against one.", "The values with spin–orbit coupling rest on a further run, with no atom moved. All the others leave it out. In our tests on four compounds of Pb, formation energies lay 0.12 eV per atom below measured enthalpies on average without the coupling, and 0.03 below with it.", "The hull is built from a list of measured and predicted phases of these elements, in the same method. Most of those were relaxed by a learned potential and then loosely by DFT, which in a few left the potential's cell as it was.", "In our tests the cohesive energies of 22 transition metals missed by 0.4 eV per atom on average, and a compound carries its elements' errors in proportion.", "Without spin–orbit coupling, which lowers free atoms of Tl, Pb, Bi and Po, the cohesive energy is too high.", "The states at the Fermi level are averaged over about 0.1 eV.", "A label such as Pt1 counts that element's sites, in the structure's order.", "The formation energy is relative to rhombohedral Bi, fcc Pt and trigonal Te.", "Our list of phases has no other structure of this formula, so none was compared."], "values": {"formation_energy_eV_per_atom": -0.278, "energy_above_hull_meV_per_atom": 128, "cohesive_energy_eV_per_atom": 3.9, "band_gap_eV": 0.0, "states_at_fermi_level_per_eV_per_atom": 0.36, "unenhanced_sommerfeld_coefficient_mJ_per_K2_per_mol_of_atoms": 0.86, "density_g_per_cm3": 8.56, "volume_Å3_per_atom": 29.99, "magnetic_order": "none", "formation_energy_with_spin_orbit_eV_per_atom": -0.257, "band_gap_with_spin_orbit_eV": 0.0, "states_at_fermi_level_with_spin_orbit_per_eV_per_atom": 0.38, "dimensions_of_bonding": 3, "is_polar": false, "nearest_neighbours_Å": {"Pt–Te": 2.71, "Bi–Te": 3.12}, "neighbours": {"Bi": "6 Te at 3.12 Å [BiTe₆ octahedron, angles 80 to 100°]", "Pt1": "6 Te at 2.71 Å [PtTe₆ octahedron, angles 84 to 96°]", "Pt2": "6 Te at 2.71 Å [PtTe₆ octahedron, angles 84 to 96°]", "Te1": "3 Pt at 2.71 Å", "Te2": "3 Pt at 2.71 Å and 1 Bi at 3.12 Å"}, "lowest_mixture_of_other_formulas": [{"formula": "PtTe2", "space_group": "P-3m1", "share_of_atoms": 0.785, "formation_energy_eV_per_atom": -0.427, "structure_is_from": "the Materials Project"}, {"formula": "BiPtTe", "space_group": "P2_13", "share_of_atoms": 0.139, "formation_energy_eV_per_atom": -0.368, "structure_is_from": "the Materials Project"}, {"formula": "Bi2Te3", "space_group": "R-3m", "share_of_atoms": 0.077, "formation_energy_eV_per_atom": -0.268, "structure_is_from": "the Materials Project"}], "energy_above_that_mixture_meV_per_atom": 128}, "structure": {"cell": {"a": 8.035, "c": 20.921}, "sites": [["Bi", "3a", 0, 0, 0], ["Pt", "3b", 0, 0, 0.5], ["Pt", "9d", 0.5, 0, 0.5], ["Te", "6c", 0, 0, 0.2334], ["Te", "18h", 0.1663, 0.8337, 0.0998]], "relaxed_in": "r²SCAN+rVV10", "before_relaxation": {"source": "a calculated one from the Alexandria database", "space_group": "R-3m", "cell": {"a": 8.146, "c": 21.711}, "sites": [["Bi", "3a", 0, 0, 0], ["Pt", "3b", 0, 0, 0.5], ["Pt", "9d", 0.5, 0, 0.5], ["Te", "6c", 0, 0, 0.23], ["Te", "18h", 0.1647, 0.8353, 0.1028]]}}, "notes_on_the_results": {"notes": ["Through its 6 Te, Bi shares edges with 6 Pt, and corners with 6 Pt. Through its 6 Te, Pt1 shares edges with 6 Pt, and corners with 6 Bi. Through its 6 Te, Pt2 shares edges with 2 Bi and 6 Pt.", "No lower state came from starting with parallel or opposed spins."], "on_the_method": {"known_error": "On compounds with a large volume per atom in our tests, it missed measured formation enthalpies by 0.06 eV per atom and volumes by 1.7% on average. Its competing phases and elements may have used any of our builds. Put on one zero, their energies agreed within 0.13 meV per atom in nine of ten, but about one magnetic run in fifty ended in another state."}}, "run_times": {"relaxation_and_ground_state": ["The learned potential PET-MAD, first guess at the structure, which DFT may not use (13 atoms): 11 s on 4 vCPUs (Intel Xeon).", "r²SCAN+rVV10 single point, 4 runs (13 atoms): from 19 s (98 k-points, light settings) to 26 s (3×3×3 k-mesh, spin-polarised) on 4 vCPUs (Intel Xeon), summing to 90 s.", "r²SCAN+rVV10 single point, 7 runs: from 8 s (13 atoms, 108 k-points, spin-polarised, light settings) to 50 s (26 atoms, 64 k-points, spin-polarised, light settings) on 16 vCPUs (Intel Xeon), summing to 2.6 min.", "r²SCAN+rVV10 relaxation (13 atoms, 100 k-points, 6 steps): 23 s on 16 vCPUs (Intel Xeon).", "r²SCAN+rVV10 single point with band energies (13 atoms, 5×5×5 k-mesh, bands at 65 k-points): 22 s on 16 vCPUs (Intel Xeon).", "r²SCAN+rVV10 single point with density of states (13 atoms, 4×4×4 k-mesh, 8×8×8 k-mesh for the density of states): 17 s on 16 vCPUs (Intel Xeon).", "r²SCAN+rVV10+SOC single point with density of states (13 atoms, 4×4×4 k-mesh, 8×8×8 k-mesh for the density of states): 59 s on 16 vCPUs (Intel Xeon).", "Together these used 80 vCPU-minutes."]}}